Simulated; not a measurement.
{"formula": "AgNi(SO4)2", "space_group": "C2/m", "property": "dielectric response", "method": {"name": "PBEsol+U (U = 5 eV on Ag and 6.2 eV on Ni) perturbation theory, at 0 K", "program": "dft", "known_error": "In our tests of PBEsol on magnetic insulators, nearly all with a U, the electronic permittivity was typically 17% above the measured one (17 crystals, whose mean errors ran from 5 to 40%), and the static one typically 15% off, mostly too high, and at worst by about 43% (19, many measured at room temperature), but no tested crystal had a moment on a 4d or 5d metal."}, "notes": ["The remaining notes are on the crystal's structure and ground state.", "r²SCAN+U can choose the wrong magnetic order, or give one to a crystal that really has none."], "caution": "The crystal's structure or ground state is in some doubt; see the notes after the results.", "structure": {"cell": {"a": 8.042, "b": 5.249, "c": 6.852, "beta": 93.12}, "sites": [["Ag", "2a", 0, 0, 0], ["Ni", "2c", 0, 0, 0.5], ["S", "4i", 0.3484, 0, 0.272], ["O", "4i", 0.2405, 0, 0.4352], ["O", "4i", 0.2583, 0, 0.0776], ["O", "8j", 0.0428, 0.2691, 0.7188]], "relaxed_in": "r²SCAN+U (U = 2.4 eV on Ni)", "starting_structure": "a calculated one, made by putting other elements into a structure from the Materials Project or the Crystallography Open Database and relaxing it with the learned potential PET-OMat"}, "values": {"static_permittivity": null, "electronic_permittivity": null, "ionic_permittivity": null, "refractive_index": null, "principal_refractive_indices": null, "birefringence": null, "reflectance_below_the_gap": null, "electronic_polarisability_Å3_per_formula_unit": null, "static_permittivity_tensor": null, "electronic_permittivity_tensor": null, "born_charges_e": null, "infrared_active_frequencies_cm-1": null, "permittivity_that_each_adds": null, "other_optical_frequencies_cm-1": null, "highest_polar_longitudinal_frequency_cm-1": null}, "ground_state": {"method": "r²SCAN+U", "program": "dft", "energy_above_hull_meV_per_atom": 7, "magnetic_order": "antiferromagnetic"}, "notes_on_the_results": {"notes": ["No permittivity is given. In r²SCAN+U the gap is under 0.3 eV, so the crystal was relaxed again in PBEsol+U, with a U of 5 eV on Ag and 6.2 eV on Ni. These results are for that crystal, and the structure that is given is the one from which it began. The new cell is 1.1% larger. In PBEsol+U the crystal has no gap, so it screens a steady field completely.", "The remaining notes are on the crystal's structure and ground state.", "The crystal lies 7 meV per atom above another structure of this formula, one from our own calculations in space group P-1.", "The crystal has moments on Ag, which has no U, and in our tests on such compounds so narrow a gap in r²SCAN+U was typically a seventh of HSE06's."]}, "run_times": {"this_property": ["PBEsol+U single point, 4 runs (24 atoms, spin-polarised): from 10 s (24 k-points, light settings) to 17 s (36 k-points) on 4 vCPUs (AMD EPYC), summing to 55 s.", "PBEsol+U single point (24 atoms, 294 k-points, spin-polarised): 29 s on 16 vCPUs (AMD EPYC).", "PBEsol+U search for the lowest filling of the orbitals, 2 runs (24 atoms, 12 k-points, spin-polarised, light settings): 9 to 42 s each on 4 vCPUs (AMD EPYC).", "PBEsol+U relaxation (24 atoms, 144 k-points, spin-polarised, 6 steps): 35 s on 16 vCPUs (AMD EPYC).", "PBEsol+U single point with band energies, 2 runs (24 atoms, 294 k-points, spin-polarised): 28 s (bands at 10 k-points) and 42 s (bands at 218 k-points) on 16 vCPUs (AMD EPYC).", "Together these used 43 vCPU-minutes."]}}